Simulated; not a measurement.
{"formula": "ScMnAl", "space_group": "Imma", "property": "magnetic ground state among collinear orders", "method": {"name": "r²SCAN", "program": "dft", "known_error": "On metals of V to Ni other than oxides and halides in our tests, it told rightly whether a magnet has a net moment or is an antiferromagnet in 82 of 96, made strong magnets' net moments 14% too large on average, and gave moments to 13 of 22 that have no magnetic order. Its competing phases and elements may have used any of our builds. Put on one zero, their energies agreed within 0.13 meV per atom in nine of ten, but about one magnetic run in fifty ended in another state."}, "notes": ["The moments are spins alone, and a site's is that within a sphere whose radius is about 0.4 of its atom's shortest bond.", "Plain r²SCAN's moments in the antiferromagnetic metals that we tested were about right where the measured ones are large, but 1 to 2 μB too high where those are about 2 μB or less. Plain r²SCAN also gives moments, small or large, to many metals that have no magnetic order.", "r²SCAN's large moments on Mn made several metals' volumes over 5% too large in our tests."], "caution": "Some of these results are doubtful; see the notes after them.", "structure": {"cell": {"a": 5.238, "b": 5.385, "c": 7.494}, "sites": [["Sc", "4e", 0, 0.25, 0.6229], ["Mn", "4c", 0.25, 0.25, 0.25], ["Al", "4a", 0, 0, 0]], "relaxed_in": "r²SCAN", "starting_structure": "a calculated one from the Alexandria database"}, "values": {"magnetic_order": "antiferromagnetic", "kind_of_order_is_decided_in_this_method": true, "net_moment_μB_per_formula_unit": 0.0, "site_moments_μB": {"Mn": [3.51, -3.51]}, "list_of_orders": [{"order": "spins opposed in half of the Mn–Mn pairs at 2.72 Å, half at 4.56 Å and none at 5.33 Å", "energy_meV_per_magnetic_atom": -9.8}, {"order": "spins opposed in all of the Mn–Mn pairs at 2.72 Å, half at 4.56 Å and all at 5.33 Å", "energy_meV_per_magnetic_atom": -6.6}, {"order": "the ground state's order (spins opposed in all of the Mn–Mn pairs at 2.72 Å, all at 4.56 Å and none at 5.33 Å)", "energy_meV_per_magnetic_atom": -6.6}, {"order": "parallel spins", "energy_meV_per_magnetic_atom": 0}]}, "ground_state": {"method": "r²SCAN", "program": "dft", "energy_above_hull_meV_per_atom": 12}, "notes_on_the_results": {"notes": ["By their coarse meshes of k-points, the list's energies can be several meV off.", "The crystal lies 12 meV per atom above another structure of this formula, one from our own calculations in space group P4_122.", "Spins are opposed in all of the Mn–Mn pairs at 2.62 Å. The spins form alternating (101) layers, 2.1 Å apart.", "This is the lowest state found from 11 collinear starts. The list's distances and energies, per Mn, are from rougher runs with fewer k-points, on the structure relaxed from parallel spins. With the two compared states relaxed and with the full k-points, this state lies 41 meV per Mn below parallel spins. The order that is lowest in the list ends 2.3 meV per Mn above this one. The list leaves out further states, from +14.4 up.", "This order ends lower than in the list, after a relaxation that strains the crystal by up to 3.7%."]}}